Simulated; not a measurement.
{"formula": "Li3Tl3MnCl8", "space_group": "R-3m", "property": "refractive index and optical absorption", "method": {"name": "r²SCAN+U+rVV10 by independent particles, moved to HSE06's gap, without excitons, local fields, phonons or spin–orbit coupling", "program": "dft", "known_error": "We have no test on magnets, and in our tests on 54 other crystals with direct gaps over 1.2 eV, it missed the refractive index measured below the gap by 3% on average."}, "notes": ["In a magnet one shift for all transitions is crude, and those within an ion's own shell, which colour many such crystals, are missing. If p, d or f levels of Tl form a band edge, spin–orbit coupling mixes them, which can brighten a weak or forbidden transition, though not one that parity forbids.", "Spin–orbit coupling, which is left out, narrows the band gap by an estimated 0.15 eV, and may move the onsets by as much.", "The onsets share the error of HSE06's gap. In our tests on 44 magnetic insulators of 3d metals, HSE06 missed the measured gap, mostly an edge of absorption, by 0.7 eV on average, and was usually too wide.", "The remaining notes are on the crystal's structure and ground state.", "In our tests on five chlorides and bromides, the gap in r²SCAN with a U was up to 1.5 eV too narrow.", "With spin–orbit coupling a gap in r²SCAN+U+rVV10 is usually too narrow, so it needn't be nearer the real one than the gap without.", "r²SCAN+U+rVV10 can choose the wrong magnetic order, or give one to a crystal that really has none."], "structure": {"cell": {"a": 7.52, "c": 22.056}, "sites": [["Li", "9d", 0.5, 0, 0.5], ["Tl", "9e", 0.5, 0, 0], ["Mn", "3b", 0, 0, 0.5], ["Cl", "6c", 0, 0, 0.2294], ["Cl", "18h", 0.1647, 0.8353, 0.5632]], "relaxed_in": "r²SCAN+U+rVV10 (U = 1.7 eV on Mn)", "starting_structure": "a calculated one from the Alexandria database"}, "values": {"refractive_index_at_long_wavelengths": 1.94, "electronic_permittivity": 3.75, "refractive_index_at_589_nm": 1.99, "refractive_index_at_589_nm_by_polarisation": {"across c": 1.96, "along c": 2.05}, "birefringence_at_long_wavelengths": 0.083, "birefringence_at_589_nm": 0.091, "abbe_number": 22, "onset_of_direct_absorption_at_1_per_μm_eV": 4.17, "onset_above_band_gap_eV": 1.3, "onset_of_direct_absorption_at_10_per_μm_eV": 4.25, "direct_absorption_at_589_nm_per_μm": 0, "efficiency_of_an_ideal_solar_cell_0.5_μm_thick_by_direct_absorption_percent": 0.2}, "ground_state": {"method": "r²SCAN+U+rVV10", "program": "dft", "energy_above_hull_meV_per_atom": 52, "magnetic_order": "antiferromagnetic"}, "notes_on_the_results": {"notes": ["Every transition is moved up by 0.65 eV, which makes the least direct gap 3.02 eV, as in HSE06. The band gap in HSE06 is 2.87 eV, and without phonons nothing is absorbed between the two.", "The transition across r²SCAN+U+rVV10's least direct gap is weak: its Kane energy 2|p|²/m is 0.01 eV, as a mean over polarisations (0.02 across c and 0.00 along c). The first transition at that point whose mean Kane energy is 1 eV or more lies 1.27 eV higher.", "Direct absorption that is under 1 per μm, but can still matter in a thick piece, begins at the least direct gap of 3.02 eV.", "The polarisations' onsets lie close together: their spread, from where one reaches 1 per μm to where all do, is 0.02 eV.", "Up to 10 eV, the mean ε₂, smoothed by 0.1 eV, has peaks of 2.9 at 5.3 eV and 5.5 at 7.2 eV.", "Sunlight (AM1.5G) offers 2.6 mA/cm² above the band gap of 2.87 eV, of which a film 500 nm thick on a mirror, with no reflection at its front, absorbs 0.1 by direct transitions. With only the radiative loss of a perfect absorber with that gap, a film's efficiency would be 0.2%.", "The remaining notes are on the crystal's structure and ground state.", "The spins lie 7.5 Å or more apart and hardly couple, so they would be paramagnetic at all but the lowest temperatures."]}, "run_times": {"this_property": ["HSE06 single point with band energies (30 atoms, 12 k-points, bands at 7 k-points, spin-polarised): 84 s on 32 vCPUs (Intel Xeon).", "r²SCAN+U+rVV10 single point with independent-particle optics (30 atoms, 64 k-points, 261 bands, k·p interpolation between the k-points, spin-polarised): 3.8 min on 16 vCPUs (Intel Xeon).", "r²SCAN+U+rVV10 single point with independent-particle optics (30 atoms, 64 k-points, 1 k-point for the optics, 61 empty bands, spin-polarised): 91 s on 16 vCPUs (Intel Xeon).", "Together these used 2.2 vCPU-hours."]}}